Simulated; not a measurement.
{"formula": "CuInSb2S5", "space_group": "Cmc2_1", "property": "refractive index and optical absorption", "method": {"name": "r²SCAN by independent particles, moved to HSE06's gap, without excitons, local fields, phonons or spin–orbit coupling", "program": "dft", "known_error": "In our tests on 54 crystals with direct gaps over 1.2 eV, it missed the refractive index measured below the gap by 3% on average, while Abbe numbers were about a quarter too high, and absorption near the edge was often only half the measured."}, "notes": ["If p, d or f levels of Sb form a band edge, spin–orbit coupling mixes them, which can brighten a weak or forbidden transition, though not one that parity forbids, and can shrink the spread between polarisations.", "The onsets share the error of HSE06's gap. In our tests on 80 compounds of Cu or Ag, HSE06 missed the measured gap by 0.35 eV on average, and was usually too narrow.", "The remaining notes are on the crystal's structure and ground state.", "r²SCAN puts Cu's and Ag's filled d levels too high, so such a compound's gap is typically 0.6 to 1.1 eV too narrow, and can close."], "caution": "Some of these results are doubtful; see the notes after them.", "structure": {"cell": {"a": 3.748, "b": 17.716, "c": 12.089}, "sites": [["Cu", "4a", 0, 0.0635, 0], ["In", "4a", 0, 0.2774, 0.4442], ["Sb", "4a", 0, 0.3991, 0.2075], ["Sb", "4a", 0, 0.406, 0.8001], ["S", "4a", 0, 0.0042, 0.1671], ["S", "4a", 0, 0.1325, 0.4392], ["S", "4a", 0, 0.1854, 0.0698], ["S", "4a", 0, 0.2032, 0.7824], ["S", "4a", 0, 0.4647, 0.3965]], "relaxed_in": "r²SCAN", "starting_structure": "a calculated one from the Alexandria database"}, "values": {"refractive_index_at_long_wavelengths": 3.27, "electronic_permittivity": 10.7, "refractive_index_at_589_nm": 4.11, "refractive_index_at_589_nm_by_polarisation": {"along a": 4.35, "along b": 4.13, "along c": 3.84}, "birefringence_at_long_wavelengths": 0.395, "birefringence_at_589_nm": 0.508, "abbe_number": null, "onset_of_direct_absorption_at_1_per_μm_eV": 1.85, "onset_above_band_gap_eV": 0.44, "onset_of_direct_absorption_at_10_per_μm_eV": 2.27, "direct_absorption_at_589_nm_per_μm": 2.3, "efficiency_of_an_ideal_solar_cell_0.5_μm_thick_by_direct_absorption_percent": 17.8}, "ground_state": {"method": "r²SCAN", "program": "dft", "energy_above_hull_meV_per_atom": 74, "magnetic_order": "none"}, "notes_on_the_results": {"notes": ["Every transition is moved up by 0.68 eV, which makes the least direct gap 1.41 eV, as in HSE06. That is also its band gap.", "The transition across r²SCAN's least direct gap, at Γ, is forbidden or nearly so: its Kane energy 2|p|²/m is under 0.01 eV. The first transition at that point whose mean Kane energy is 1 eV or more lies 0.82 eV higher.", "Direct absorption that is under 1 per μm, but can still matter in a thick piece, begins at the least direct gap of 1.41 eV.", "Some polarisation reaches 1 per μm at 1.82 eV, and at 2.08 eV all of them do, a spread of 0.26 eV. By axis, it is first reached at 1.82 eV along a, 2.01 eV along b and 2.08 eV along c.", "Up to 8 eV, the mean ε₂, smoothed by 0.1 eV, has peaks of 15 at 3.3 eV and 15 at 3.8 eV.", "Light of 589 nm lies above the direct gap, so the index there is the real part of a complex one, which we haven't tested and which can change fast with the wavelength. The mean index rises by 0.5051 from 656 to 486 nm, for an Abbe number of 6.2, which doesn't count, since the crystal absorbs at or near those wavelengths.", "Sunlight (AM1.5G) offers 32.4 mA/cm² above the band gap of 1.41 eV, of which a film 500 nm thick on a mirror, with no reflection at its front, absorbs 17.6. With only the radiative loss of a perfect absorber with that gap, a film's efficiency would be 17.8%."]}, "run_times": {"this_property": ["HSE06 single point with band energies (18 atoms, 81 k-points, bands at 9 k-points): 60 s on 32 vCPUs (AMD EPYC).", "r²SCAN single point with independent-particle optics (18 atoms, 80 k-points, 168 bands, k·p interpolation between the k-points): 2.1 min on 4 vCPUs (AMD EPYC).", "r²SCAN single point with independent-particle optics (18 atoms, 80 k-points, 1 k-point for the optics, 27 empty bands): 69 s on 4 vCPUs (AMD EPYC).", "Together these used 45 vCPU-minutes."]}}